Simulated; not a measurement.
{"formula": "CaIn4SnS8", "space_group": "R3m", "property": "band gap", "method": {"name": "HSE06, without phonons or spin–orbit coupling, but for the values that name the coupling", "program": "dft", "known_error": "In our tests HSE06 closed several narrow gaps, of up to 0.3 eV, and an optical one of 0.75 eV. A zero can also be false where the real crystal has a lower symmetry."}, "notes": ["The calculation keeps the crystal's symmetry, so it could miss a gap that needs orbitals or charges to order, or atoms to pair."], "values": {"band_gap_eV": 0.0, "band_gap_with_spin_orbit_eV": 0.0}, "structure": {"cell": {"a": 7.86, "c": 19.383}, "sites": [["Ca", "3a", 0, 0, 0], ["In", "3a", 0, 0, 0.2425], ["In", "9b", 0.1698, 0.8302, 0.4569], ["Sn", "3a", 0, 0, 0.6286], ["S", "3a", 0, 0, 0.3799], ["S", "3a", 0, 0, 0.8626], ["S", "9b", 0.1537, 0.8463, 0.717], ["S", "9b", 0.1734, 0.8266, 0.1984]], "relaxed_in": "r²SCAN+rVV10", "starting_structure": "a calculated one from the Alexandria database"}, "ground_state": {"method": "r²SCAN+rVV10", "program": "dft", "energy_above_hull_meV_per_atom": 105, "band_gap_eV": 0.0, "band_gap_with_spin_orbit_eV": 0.0, "magnetic_order": "none"}, "notes_on_the_results": {"notes": ["When HSE06 is made self-consistent with spin–orbit coupling, there is still no gap.", "The remaining notes are on the crystal's structure and ground state.", "The ground state's Fermi level lies about 1.6 eV above a gap of about 0.4 eV, with 2 electrons between them for every 14 atoms."]}, "run_times": {"this_property": ["HSE06 single point with band energies (14 atoms, 50 k-points, bands at 4 k-points): 50 s on 16 vCPUs (AMD EPYC).", "r²SCAN+SOC single point with band energies (14 atoms, 108 k-points, with a search for the band edges over many further k-points): 19 s on 16 vCPUs (AMD EPYC).", "HSE06+SOC single point with band energies (14 atoms, 50 k-points, bands at 2 k-points): 4.3 min on 32 vCPUs (AMD EPYC).", "r²SCAN single point (14 atoms, 3×3×3 k-mesh): 9 s on 4 vCPUs (AMD EPYC).", "r²SCAN single point (14 atoms, 320 k-points): 12 s on 16 vCPUs (AMD EPYC).", "r²SCAN single point with band energies (14 atoms, 5×5×5 k-mesh, bands at 90 k-points): 18 s on 16 vCPUs (AMD EPYC).", "Together these used 2.7 vCPU-hours."]}}